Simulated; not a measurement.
{"formula": "BaBeF4", "space_group": "Pnma", "property": "relaxed structure and formation energy", "method": {"name": "r²SCAN", "program": "dft", "known_error": "On oxides and halides in our tests, it missed measured formation enthalpies by 0.07 eV per atom and volumes by 1% on average. Its competing phases and elements may have used any of our builds. Put on one zero, their energies agreed within 0.13 meV per atom in nine of ten, but about one magnetic run in fifty ended in another state."}, "notes": ["A learned potential took the relaxation's first steps, and DFT finished it. No distortion of lower symmetry was looked for, except any that an order of spins or orbitals brings, so the crystal may be unstable against one.", "The hull is built from a list of measured and predicted phases of these elements, in the same method. Most of those were relaxed by a learned potential and then loosely by DFT, which in a few left the potential's cell as it was.", "A label such as F1 counts that element's sites, in the structure's order.", "The formation energy is relative to bcc Ba, hcp Be and F₂ molecules.", "The gap of a halide in r²SCAN is typically 25 to 35% too narrow, by our tests."], "caution": "Some of these results are doubtful; see the notes after them.", "values": {"formation_energy_eV_per_atom": -3.941, "energy_above_hull_meV_per_atom": 0, "cohesive_energy_eV_per_atom": 5.5, "band_gap_eV": 8.7, "gap_is_direct": false, "least_direct_gap_eV": 8.73, "density_g_per_cm3": 4.49, "volume_Å3_per_atom": 13.7, "magnetic_order": "none", "dimensions_of_bonding": 3, "is_polar": false, "nearest_neighbours_Å": {"Be–F": 1.53, "Ba–F": 2.68}, "neighbours": {"Ba": "12 F at 2.68 to 3.12 Å", "Be": "4 F (1 at 1.53, 1 at 1.54 and 2 at 1.56 Å) [BeF₄ tetrahedron, angles 107 to 116°]", "F1": "1 Be at 1.54 Å and 3 Ba (1 at 2.69 and 2 at 3.02 Å)", "F2": "1 Be at 1.53 Å and 3 Ba (1 at 2.68 and 2 at 3.12 Å)", "F3": "1 Be at 1.56 Å and 3 Ba (2 at 2.75 and 1 at 2.83 Å)"}, "shortest_distances_of_other_pairs_Å": {"Ba–Be": 3.46, "Be–Be": 3.91}, "lowest_mixture_of_other_formulas": [{"formula": "BaF2", "space_group": "Fm-3m", "share_of_atoms": 0.5, "formation_energy_eV_per_atom": -4.183, "structure_is_from": "the Materials Project"}, {"formula": "BeF2", "space_group": "P3_121", "share_of_atoms": 0.5, "formation_energy_eV_per_atom": -3.503, "structure_is_from": "the Materials Project"}], "energy_above_that_mixture_meV_per_atom": -98}, "measured": ["Measured at an unlisted temperature: a = 8.859 Å, b = 5.326 Å and c = 7.049 Å (Werner and Kubel, Journal of Chemical Crystallography, 2005; COD 1536505). The relaxed volume is 1.1% smaller. In the measured cell, the relaxed fractional coordinates put every atom within 0.06 Å of its measured place.", "Measured: volume 13.59 Å³/atom (diffraction).", "Measured: volume 13.86 Å³/atom (diffraction)."], "structure": {"cell": {"a": 8.872, "b": 5.264, "c": 7.042}, "sites": [["Ba", "4c", 0.1873, 0.25, 0.1547], ["Be", "4c", 0.0543, 0.25, 0.6934], ["F", "4c", 0.1748, 0.25, 0.5366], ["F", "4c", 0.3896, 0.25, 0.8727], ["F", "8d", 0.08, 0.0123, 0.821]], "relaxed_in": "r²SCAN", "before_relaxation": {"source": "a guess, made by putting other elements into another crystal's structure, and relaxing or resizing it with learned potentials", "space_group": "P2_1/c", "cell": {"a": 5.37, "b": 8.764, "c": 8.731, "beta": 126.38}, "sites": [["Ba", "4e", 0.1011, 0.1872, 0.3426], ["Be", "4e", 0.4383, 0.5548, 0.693], ["F", "4e", 0.2028, 0.0739, 0.6806], ["F", "4e", 0.2953, 0.6773, 0.5369], ["F", "4e", 0.3322, 0.5844, 0.8227], ["F", "4e", 0.3552, 0.1105, 0.1231]]}}, "notes_on_the_results": {"notes": ["The crystal's relaxation began in space group P2_1/c with 24 atoms in the primitive cell, and ended within 0.03 Å of the higher symmetry of space group Pnma.", "Through its 12 F, Ba shares faces with 4 Ba, edges with 6 Ba and 5 Be, and corners with 2 Be. Through its 4 F, Be shares edges with 5 Ba, and corners with 2 Ba.", "Another structure of this formula, one built by analogy with a form of SrBeF₄, in space group P2_1/c, is level with the crystal, and has nearly the same volume.", "The relaxed crystal is itself among the listed phases, one from the Materials Project, and the Materials Project or the COD lists a sample in its space group.", "No moments survive from a start with parallel spins.", "The band gap is indirect, from a point near k = (0, 0, 0.33) to Γ. At their nearest, the two edges' k-points lie 0.30 Å⁻¹ apart. The least direct gap lies at Γ. Here k is in the reciprocal axes of the conventional cell."]}, "run_times": {"relaxation_and_ground_state": ["The learned potential PET-MAD, first guess at the structure, which DFT may not use (24 atoms): 16 s on 4 vCPUs (AMD EPYC).", "r²SCAN single point (24 atoms, 36 k-points, spin-polarised): 13 s on 16 vCPUs (Intel Xeon).", "r²SCAN relaxation, 2 runs (24 atoms): 19 s (120 k-points, 2 steps) and 27 s (36 k-points, 7 steps) on 16 vCPUs (Intel Xeon).", "r²SCAN single point with band energies, 2 runs (24 atoms, 36 k-points): 8 s (bands at 15 k-points) and 22 s (bands at 74 k-points) on 16 vCPUs (Intel Xeon).", "Together these used 25 vCPU-minutes."]}}